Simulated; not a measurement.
{"formula": "BaLa2F8", "space_group": "C2/m", "property": "lattice thermal conductivity", "of": {"temperature_K": 300}, "method": {"name": "harmonic phonons by finite displacements in r²SCAN", "program": "Our DFT code for the forces and phonopy 4.13 for the interpolation, with our own scripts for the force constants and sums", "known_error": "In our tests of r²SCAN, 11 of 136 crystals with a measured structure had an imaginary mode, and in 7 crystals whose lowest mode was at 20i to 73i cm⁻¹, VASP's lay within 9 cm⁻¹ of it."}, "notes": ["Wavevectors q are in the reciprocal axes of the conventional cell. After ≡ comes the shortest equivalent one.", "The remaining notes are on the crystal's structure and ground state.", "The gap of a halide in r²SCAN is typically 25 to 35% too narrow, by our tests."], "caution": "Some of these results are doubtful; see the notes after them.", "structure": {"cell": {"a": 7.348, "b": 11.025, "c": 4.44, "beta": 101.82}, "sites": [["Ba", "2a", 0, 0, 0], ["La", "4h", 0, 0.323, 0.5], ["F", "4g", 0, 0.2447, 0], ["F", "4i", 0.377, 0, 0.2043], ["F", "8j", 0.1862, 0.1358, 0.5663]], "relaxed_in": "r²SCAN", "starting_structure": "a calculated one, made by putting other elements into a structure from the Materials Project or the Crystallography Open Database and relaxing it with the learned potential PET-OMat"}, "values": {"conductivity_W_per_m_K": null}, "ground_state": {"method": "r²SCAN", "program": "our DFT code", "energy_above_hull_meV_per_atom": 39, "magnetic_order": "none"}, "notes_on_the_results": {"notes": ["No conductivity was calculated, since the Boltzmann equation needs every phonon to be real.", "There are imaginary modes at 2 of the 9 wavevectors that were calculated. The lowest calculated mode is 47i cm⁻¹ at q = (1, 0, 1/2) ≡ (0, 1, 1/2). It has 90% of its kinetic energy on F and 10% on Ba. F moves furthest. So the crystal would distort at 0 K, unless zero-point motion prevents it. Heat can make such a structure stable, which harmonic phonons can't show."]}, "run_times": {"this_property": ["Our DFT code, r²SCAN single point, 90 runs: from 11 s (11 atoms, 64 k-points) to 29 s (22 atoms, 32 k-points) on 4 vCPUs (AMD EPYC), summing to 34 min.", "Our DFT code, r²SCAN single point, 35 runs (44 atoms, 16 k-points): 10 to 20 s each on 16 vCPUs (AMD EPYC), summing to 8.8 min.", "Our DFT code, r²SCAN DFPT permittivity and Born charges with their ground state (11 atoms, 54 k-points, further k-points of its own for the field's response): 9 s on 16 vCPUs (AMD EPYC).", "phonopy, phonon spectrum and thermal properties from given force constants (11 atoms): 4 s on 4 vCPUs (AMD EPYC).", "phonopy, phonon density of states from given force constants (11 atoms): 2 s on 4 vCPUs (AMD EPYC).", "Together these used 4.7 vCPU-hours."]}}